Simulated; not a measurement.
{"step": "CH3N(CH2)CH3* → CH3N(CH2)CH2* + H*", "face": "RuAl(100)", "about": "Part of a network of reactions for the thermal atomic layer deposition of RuAl on itself. The slab was cut from the crystal at rev-vdW-DF2's lattice (a = 2.993 Å), and is 8.8 Å thick, with its lowest 57% of atoms held and Al outermost. In rev-vdW-DF2 it had the lowest surface energy of 8 endings of 5 low-index faces that aren't polar, each in its smallest cell, at chemical potentials midway between those of the film's equilibria with its two neighbouring solids. In rev-vdW-DF2's tests of this slab with Cl, CO and an adatom, a finer k-mesh than the energies' moved an energy of adsorption by up to 0.02 eV (0.9%), a wider cell (where the site was the same) by 0.02 eV (0.9%), and more held layers by 0.02 eV (1.2%), where the percentages are of those energies' mean size.", "method": "Plane-wave PAW DFT in our DFT code. rev-vdW-DF2 made the structures and vibrations, from starts that learned potentials proposed, and r²SCAN+rVV10, optB88-vdW and RPBE are single points on those structures. optB88-vdW is close kin to rev-vdW-DF2, so their agreement shows little, and RPBE has no dispersion, so it binds large fragments too weakly. A star marks what is adsorbed. Each fragment is alone in its cell on a clean face, where a film that grows is crowded and rough. Energies are electronic, with no zero-point energy unless they say so. The slab is Al48Ru36, with its lowest 48 atoms held, in a cell of 1.07 nm² by 25 Å, with a dipole correction. Its k-mesh is 2×2 shifted for structures and 3×3 for energies, which are extrapolated from a Gaussian smearing of 0.2 eV. Each energy had a search for lower electronic states. rev-vdW-DF2's also tested for a magnet, and the other methods have spin only where it found one. Wavenumbers are with the slab held still, so by the reduced mass the stretch of a bond to one of its atoms is too low, by up to about half where that atom is much the lighter. Reactants and products are each at their lowest found, and apart, from runs that aren't among those timed here. Atoms count as bonded within 1.22 times the sum of their covalent radii plus 0.1 Å, and hollows of different stacking aren't told apart.", "search": "The learned potential PET-MAD began 18 scans and 40 guesses with the bonds half made, and refined the lowest, which it also tried at 24 other places. Another learned potential climbed from 32 copies of the lowest tops. DFT tried 2 of the lowest paths, and a lower one may exist. Moves between sites and conformers are taken to be faster than the step. One calculator jumped between all these structures, which is the likely cause of any warning on its trajectory's energy.", "known_errors": ["Against 15 barriers of small molecules on Ru, Rh, Ir and NiAl, derived from measurements (three are those of functionals that match molecular beams, one of them RPBE), the mean absolute error was 0.41 eV (46% of the mean size) in rev-vdW-DF2, 0.50 (55%) in r²SCAN+rVV10, 0.35 (39%) in optB88-vdW and 0.16 (18%) in RPBE. On average rev-vdW-DF2 put the 7 from the gas 0.56 eV (77%) too low, the 5 splittings on the surface 0.29 eV (31%) too low and the 3 recombinations 0.28 eV (22%) too high. In rev-vdW-DF2, 29 differences between them of over 0.2 eV (0.87 on average) were 58% off, and 86% had the right sign. So rev-vdW-DF2 missed our pass mark (0.2 eV and 25%, with differences under 50% off and 85% right in sign). RPBE met it. Trends between faces are barely tested. No measured case had a halogen, a precursor or a large ligand, or was on Mo or a silicide.", "A random 162 steps were searched again on PET-MAD alone, about three times as hard and from another seed. In rev-vdW-DF2 its top was over 0.1 eV lower (about 14% of a typical barrier) in 24, and that much higher in 11. Only 10 of the lower ones were converged saddles that lead to the products, and those were at most 0.5 eV lower.", "As a test of the program alone, VASP made r²SCAN+rVV10 single points on the same structures for 1099 steps of smaller fragments without spin. Its barriers differed from our DFT code's by a mean 0.004 eV (0.6% of their mean size), and by at most 0.03."], "outcome": "The top is a saddle that was converged on DFT's forces, with a negative curvature along its mode. DFT relaxations from its two sides gave the structures before and after it. Those could stop at 0.05 eV/Å, so either may be a shelf and no true minimum.", "top_above_the_reactants_eV": {"rev-vdW-DF2": 1.36, "r²SCAN+rVV10": 1.4, "optB88-vdW": 1.44, "RPBE": 1.47, "range": "0.11 eV, 8% of their mean size (0.08 eV without RPBE)"}, "reaction_energy_eV": {"rev-vdW-DF2": 0.14, "r²SCAN+rVV10": 0.37, "optB88-vdW": 0.04, "RPBE": 0.14, "range": "0.33 eV, 191% of their mean size (0.33 eV without RPBE)", "signs": "agree"}, "rates": {"about": "By transition-state theory, at kT/h over the highest in free energy of the top and the two sides, with no tunnelling, diffusion or count of equivalent paths. Where two fragments meet, a constant is per site, and is to be multiplied by both coverages. The adsorbate's atoms vibrate harmonically on a rigid slab, with imaginary modes and those under 50 cm⁻¹ raised to that, which understates the entropy of what is loosely bound.", "°C": [200, 300, 400], "forward": {"rev-vdW-DF2_zero_point_change_to_the_top_eV": -0.17, "rev-vdW-DF2_prefactor_over_the_top_at_300_°C_per_s": "1.7e+12", "log10_rate_constant_per_s": {"rev-vdW-DF2": [-0.4, 1.8, 3.4], "r²SCAN+rVV10": [-0.9, 1.4, 3.0], "optB88-vdW": [-1.3, 1.1, 2.8], "RPBE": [-1.6, 0.8, 2.5], "range": [1.2, 1.0, 0.9], "range_without_RPBE": [0.9, 0.7, 0.6]}}, "backward": {"rev-vdW-DF2_zero_point_change_to_the_top_eV": -0.02, "rev-vdW-DF2_prefactor_over_the_top_at_300_°C_per_s": "7.0e+12", "log10_rate_constant_per_s": {"rev-vdW-DF2": [0.0, 2.3, 3.9], "r²SCAN+rVV10": [2.0, 3.9, 5.3], "optB88-vdW": [-1.9, 0.7, 2.5], "RPBE": [-1.2, 1.3, 3.0], "range": [3.9, 3.2, 2.8], "range_without_RPBE": [3.9, 3.2, 2.8]}}}, "in_rev-vdW-DF2": {"apart": {"CH3N(CH2)CH3*": "C to 1 Al; N to 1 Al", "CH3N(CH2)CH2*": "C to 1 Al (×2); N to 1 Al", "H*": "H to 1 Al"}, "along_the_path": {"before": {"eV_against_the_top_on_the_structures_mesh": -1.34, "parting_C5–H7_Å": 1.1, "bonded": "C to 1 Al; N to 1 Al"}, "top": {"eV_against_the_top_on_the_structures_mesh": 0.0, "parting_C5–H7_Å": 1.47, "bonded": "C to 1 Al (×2); N to 1 Al; H to 1 Al"}, "after": {"eV_against_the_top_on_the_structures_mesh": -1.14, "parting_C5–H7_Å": 2.33, "bonded": "C to 1 Al (×2); N to 1 Al; H to 1 Ru"}}, "at_the_top": {"bonds_to_the_slab_Å": {"C1–Al(s)": [2.07], "N4–Al(s)": [2.1], "C5–Al(s)": [2.4], "H7–Al(s)": [1.8]}, "own_bonds_Å": {"C1–N4": 1.52, "N4–C5": 1.49, "N4–C9": 1.48}, "bader_charge_e": -1.41, "bader_charges_e": {"C1": -0.34, "N4": -1.11, "C5": -0.07, "C9": 0.31}, "work_function_eV": {"clean": 3.36, "with_it": 3.12}, "largest_move_of_a_slab_atom_Å": 0.26, "wavenumbers_cm-1": "1356i 117 135 159 220 267 310 360 446 481 561 575 621 765 893 965 1026 1063 1089 1106 1158 1204 1237 1376 1387 1413 1427 1441 1504 2883 2913 2917 2957 2982 2988 3001", "structure_Å": "C1 0.00 0.00 2.14; H2 -0.21 0.71 2.97; H3 0.88 -0.60 2.45; N4 -1.17 -0.97 2.07; C5 -2.44 -0.20 2.11; H6 -3.25 -0.88 2.42; H7 -2.11 0.34 0.79; H8 -2.39 0.65 2.80; C9 -1.11 -1.98 3.16; H10 -1.97 -2.66 3.07; H11 -0.18 -2.56 3.06; H12 -1.13 -1.49 4.14; Al(s) 0.42 0.72 0.25; Al(s) -1.16 -1.73 0.11; Al(s) -3.70 -0.08 0.07"}}, "run_times": ["a search for a fragment's poses with the learned potential PET-MAD (96 atoms): 518 s on 16 vCPUs (AMD EPYC).", "a search for a step's saddles with the learned potential PET-MAD (96 atoms): 910 s on 16 vCPUs (AMD EPYC).", "rev-vdW-DF2 search for a saddle and its ends in our DFT code, with the learned potential PET-MAD choosing the steps (96 atoms): 580 s on 16 vCPUs (AMD EPYC).", "rev-vdW-DF2 relaxation of a slab in our DFT code (84 atoms): 28 s on 16 vCPUs (AMD EPYC).", "rev-vdW-DF2 single point on a slab in our DFT code, with a search for lower electronic states, 3 runs (84 to 96 atoms): 19 to 197 s each on 16 vCPUs (AMD EPYC).", "r²SCAN+rVV10 single point on a slab in our DFT code, with a search for lower electronic states, 2 runs (84 to 96 atoms): 89 to 138 s each on 16 vCPUs (AMD EPYC).", "optB88-vdW single point on a slab in our DFT code, with a search for lower electronic states, 2 runs (84 to 96 atoms): 42 to 71 s each on 16 vCPUs (AMD EPYC).", "RPBE single point on a slab in our DFT code, with a search for lower electronic states, 2 runs (84 to 96 atoms): 21 to 51 s each on 16 vCPUs (AMD EPYC).", "searches for saddles and their ends with a learned potential, and not DFT (96 atoms): 24 s on one shared H100.", "rev-vdW-DF2 force constants of an adsorbate by finite differences in our DFT code, 2 runs (96 atoms): 468 to 547 s each on 16 vCPUs (AMD EPYC)."]}